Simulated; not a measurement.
{"formula": "Ca3Cd2O5", "space_group": "C2/m", "property": "orbital make-up of the electronic states", "method": {"name": "r²SCAN, with Löwdin's projections of the states", "program": "our DFT code", "known_error": "In our tests on 61 crystals, our DFT code and VASP agreed within 0.05 eV on a centre and 1 point on a share nine times in ten, but another choice of orbitals often changes a share by 10 to 60% of itself, and typically moves a centre by 0.1 eV, or by 0.3 for an early metal's d and 0.7 for a metal's p."}, "notes": ["Our DFT code projects the states on free atoms' orbitals, made orthogonal by Löwdin's method, and our own script averages over energy, so counts and shares are approximate.", "A shell's centre is the mean energy of the middle 80% of its filled states, over all its element's atoms, and its marks are the means around their 10% and 90% points. Its count includes its share of the bonds, so a formally empty shell has one too.", "What a shell has below the lowest energy that is counted, as in the 2s bands of N, O and F, is left out, so its count can be short.", "In our tests against measurement (in arXiv:1505.05245 and arXiv:2007.11150), r²SCAN put the d states of Zn and Cd 1.6 to 3.2 eV too high.", "Energies are from the valence-band top, and states are counted down to −12 eV, or −17 for Cd 4d. A shell may have gaps between its marks, so its centre is a mean and needn't be a level. Weight in a distant band can pull a mark far out, and the centre too.", "The shares of the highest filled and the lowest empty state are means over any states that are degenerate with them. Those within 0.3 eV can differ, since a flatter band nearby can outweigh that state.", "The empty d shell of Ca is projected on for the shares, and not for the counts.", "The d shell of Ca is wide enough to take in part of the neighbours' states, so its weight in the filled states can be too high.", "The remaining notes are on the crystal's structure and ground state.", "The gap of an oxide of Zn, Cd, In or tetravalent Sn in r²SCAN is often half the real one."], "caution": "Some of these results are doubtful; see the notes after them.", "values": {"filled_shells": {"Cd 4d": {"electrons_per_atom": 10.0, "centre_eV": -6.69, "lower_mark_eV": -7.0, "upper_mark_eV": -5.7}, "O 2p": {"electrons_per_atom": 5.4, "centre_eV": -1.62, "lower_mark_eV": -3.5, "upper_mark_eV": -0.5}}, "shares_within_0.3_eV_of_the_valence_band_top_percent": {"O 2p": 87, "Cd 4d": 9, "Ca 3d": 2, "the rest": 2}, "shares_within_0.3_eV_of_the_conduction_band_bottom_percent": {"O 2p": 15, "Ca 3d": 1, "the rest": 83}, "shares_of_the_highest_filled_state_percent": {"O 2p": 87, "Cd 4d": 10, "Ca 3d": 1, "the rest": 2}, "shares_of_the_lowest_empty_state_percent": {"O 2p": 12, "Ca 3d": 1, "the rest": 87}}, "structure": {"cell": {"a": 10.58, "b": 4.764, "c": 10.652, "beta": 89.95}, "sites": [["Ca", "4i", 0.0492, 0, 0.3515], ["Ca", "4i", 0.1482, 0, 0.0495], ["Ca", "4i", 0.2496, 0, 0.7474], ["Cd", "4i", 0.3497, 0, 0.4487], ["Cd", "4i", 0.4489, 0, 0.1491], ["O", "4i", 0.0505, 0, 0.8493], ["O", "4i", 0.1508, 0, 0.5493], ["O", "4i", 0.248, 0, 0.2492], ["O", "4i", 0.349, 0, 0.9487], ["O", "4i", 0.4513, 0, 0.6497]], "relaxed_in": "r²SCAN", "starting_structure": "a calculated one from the Open Quantum Materials Database"}, "ground_state": {"method": "r²SCAN", "program": "our DFT code", "energy_above_hull_meV_per_atom": 0, "magnetic_order": "none"}, "notes_on_the_results": {"notes": ["The rest of the states lies in shells that aren't named, such as most elements' outer s, or in no orbital, as between the atoms. At the conduction-band bottom it is so large that the named shells are a poor description. Most metals' empty p shells aren't projected on, so their neighbours' counts and shares take in part of that weight."]}, "run_times": {"this_property": ["Our DFT code, r²SCAN single point with density of states, 2 runs (20 atoms, 108 k-points, 1,014-point k-mesh for the density of states): 41 to 80 s each on 16 vCPUs.", "Of these, the runs added for the analysis of the shells (methods run: r²SCAN) used 21 vCPU-minutes.", "Of these, the runs added for the analysis of the band edges (methods run: r²SCAN) used 11 vCPU-minutes.", "A calculation may also rest on runs that weren't added for it."]}}